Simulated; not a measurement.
{"step": "Ni(iPr-amd)2* → Ni(CH3CH(CH3)NC(CH2)NCH(CH3)CH3)(iPr-amd)* + H*", "covered_by": "I*, 6 in the cell, or 3.9 a nm²", "abbreviations": {"iPr-amd": "N,N'-diisopropylacetamidinate, C8H17N2"}, "face": "NiSi(111)", "about": "Part of a network of reactions for the thermal atomic layer deposition of NiSi on itself. The slab was cut from the crystal at rev-vdW-DF2's lattice (a = 5.156, b = 3.364, c = 5.600 Å), and is 8.2 Å thick, with its lowest 57% of atoms held and Ni and Si outermost. In rev-vdW-DF2 it had the lowest surface energy, by only 1 to 3%, of 39 endings of 9 low-index faces that aren't polar, each in its smallest cell, at chemical potentials midway between those of the film's equilibria with its two neighbouring solids. In rev-vdW-DF2's tests of this slab with Cl, CO and an adatom, a finer k-mesh than the energies' moved an energy of adsorption by up to 0.01 eV (0.8%), a wider cell (where the site was the same) by 0.009 eV (0.7%), and more held layers by 0.03 eV (2.3%), where the percentages are of those energies' mean size.", "method": "Plane-wave PAW DFT in our DFT code. rev-vdW-DF2 made the structures and vibrations, from starts that learned potentials proposed, and r²SCAN+rVV10, optB88-vdW and RPBE are single points on those structures. optB88-vdW is close kin to rev-vdW-DF2, so their agreement shows little. RPBE has no dispersion, so it binds large fragments too weakly, to the slab and to each other. A star marks what is adsorbed. Energies are electronic, with no zero-point energy unless they say so. PET-MAD ran with D3 dispersion. The slab is Ni56Si64, with its lowest 68 atoms held, in a cell of 1.54 nm² by 30 Å, with a dipole correction. Its k-mesh is 2×2 shifted for structures and 3×3 shifted for energies, which are extrapolated from a Gaussian smearing of 0.2 eV. Each energy had a search for lower electronic states. rev-vdW-DF2's also tested for a magnet, and the other methods have spin only where it found one. In a bond or a structure the slab's atoms are marked (s) and the layer's (l), and z is from the slab's highest atom under the layer alone. Atoms count as bonded within 1.22 times the sum of their covalent radii plus 0.1 Å, and hollows of different stacking aren't told apart. Wavenumbers are with the slab held still, so by the reduced mass the stretch of a bond to one of its atoms is too low, by up to about half where that atom is much the lighter. The layer is held still too, so the stretch of a heavy atom's bond to one of its light atoms can be several times too low. The layer's copies are spectators, and whatever the equation names is added to them. Every structure has that same count, which stay whole on the slab but are arranged anew, and its energy is taken against the layer alone, as its own search arranged it, which needn't be the lowest way. What is added can squeeze the spectators into the rest of a small cell, which can cost more than on a wide face at this coverage. Only a metal atom that is added, bare or in a complex, may bond to spectators, and not if one of its ligands is their like. Any other bond to one counts as another species, and so as another step. Whether such a layer would form, or last at a process's temperature, isn't tested here. Each reactant and product is at its lowest found, in a cell of its own with the whole layer. But Ni(iPr-amd)2* was sought by landing the free molecule, so a lower form may lie behind a barrier. A path may pass through such a form, and the values still count from the given one.", "the_layer_alone_in_rev-vdW-DF2": {"copies_by_their_bonds": {"I to 1 Si": 4, "I to 1 Ni and 1 Si": 2}}, "search": "The learned potential PET-MAD began 18 scans and 40 guesses with the bonds half made, tried tops in 64 further arrangements of the spectators, and refined the lowest. A further search put DFT's top on the clean face among the spectators. DFT tried only the lowest few paths, and a lower one may exist. Moves between sites, of the spectators too, are taken to be faster than the step.", "known_errors": ["Against 15 barriers of small molecules on Ru, Rh, Ir and NiAl, derived from measurements (three are those of functionals that match molecular beams, one of them RPBE), the mean absolute error was 0.41 eV (46% of the mean size) in rev-vdW-DF2, 0.50 (55%) in r²SCAN+rVV10, 0.35 (39%) in optB88-vdW and 0.16 (18%) in RPBE. On average rev-vdW-DF2 put the 7 from the gas 0.56 eV (77%) too low, the 5 splittings on the surface 0.29 eV (31%) too low and the 3 recombinations 0.28 eV (22%) too high. In rev-vdW-DF2, 29 differences between them of over 0.2 eV (0.87 on average) were 58% off, and 86% had the right sign. So rev-vdW-DF2 missed our pass mark (0.2 eV and 25%, with differences under 50% off and 85% right in sign). RPBE met it. Trends between faces are barely tested. No measured case had a halogen, a precursor or a large ligand, or was on Mo or a silicide.", "In all 26 whole reactions that were checked against tabulated enthalpies (of metal halides, carbonyls and RuO₄), all four methods put the way from the gaseous precursor to the film too far uphill, by a mean 1.6 to 1.9 eV a molecule (47% to 57% of the mean size). Their spread doesn't show this error, and how it's shared among the steps is unknown.", "That check is of clean faces. Among spectators only two values were checked, water's binding among O on Ru and CO's barrier to burning among O on Rh (with 0.44 of a layer, against the measured 0.5), and the mean absolute error was 0.18 eV (20% of the mean size) in rev-vdW-DF2, 0.33 (37%) in r²SCAN+rVV10, 0.18 (21%) in optB88-vdW and 0.27 (30%) in RPBE. These are too few for a pass.", "A lower arrangement may exist. A fragment that is no step's reactant has seldom had such a start.", "Of 161 random states and tops on covered faces, a search twice as long from another seed found one lower by over 0.1 eV for 29 (18%), by 1.12 eV at most, and only a higher one for 25. It found one for 1 of the 2 that had none.", "In 14 random cases with no spin in the narrower cells, VASP's r²SCAN+rVV10 gave the saddles' heights over their two ends within 0.008 eV of this program's on average (1.0% of their mean size), and 0.04 eV at worst."], "outcome": "The top is a saddle that was converged on DFT's forces, with a negative curvature along its mode. DFT relaxations from its two sides gave the structures before and after it. Those could stop at 0.05 eV/Å, so either may be a shelf and no true minimum.", "top_above_the_reactants_eV": {"covered": {"rev-vdW-DF2": 1.79, "r²SCAN+rVV10": 1.81, "optB88-vdW": 1.81, "RPBE": 1.87, "range": "0.08 eV, 4% of their mean size (0.02 eV without RPBE)"}, "clean": {"rev-vdW-DF2": 1.15, "r²SCAN+rVV10": 1.2, "optB88-vdW": 1.21, "RPBE": 1.39}}, "top_above_the_free_molecule_eV": {"covered": {"rev-vdW-DF2": 0.36, "r²SCAN+rVV10": 0.24, "optB88-vdW": 0.01, "RPBE": 2.4, "range": "2.39 eV, 318% of their mean size (0.35 eV without RPBE)", "signs": "too near zero to tell"}, "clean": {"rev-vdW-DF2": -2.42, "r²SCAN+rVV10": -2.68, "optB88-vdW": -2.59, "RPBE": 1.29}}, "rise_of_the_top_from_the_clean_face_eV": {"rev-vdW-DF2": 2.78, "r²SCAN+rVV10": 2.92, "optB88-vdW": 2.6, "RPBE": 1.11, "range": "1.81 eV, 77% of their mean size (0.32 eV without RPBE)", "signs": "agree"}, "rates": {"about": "By transition-state theory, at kT/h over the highest in free energy of the top and the two sides, with no tunnelling, diffusion or count of equivalent paths. Where two fragments meet, a constant is per site, and is to be multiplied by both coverages. The adsorbate's atoms vibrate harmonically on a rigid slab, with imaginary modes and those under 50 cm⁻¹ raised to that, which understates the entropy of what is loosely bound. They leave out the layer's own vibrations and the entropy of its arrangements. The products apart have no energy here, so no rise to them is counted.", "°C": [200, 300, 400], "forward": {"rev-vdW-DF2_zero_point_change_to_the_top_eV": -0.21, "rev-vdW-DF2_prefactor_over_the_top_at_300_°C_per_s": "1.8e+12", "log10_rate_constant_per_s": {"rev-vdW-DF2": [-4.6, -1.6, 0.5], "r²SCAN+rVV10": [-4.8, -1.8, 0.4], "optB88-vdW": [-4.8, -1.8, 0.3], "RPBE": [-5.5, -2.4, -0.1], "range": [0.9, 0.8, 0.6], "range_without_RPBE": [0.2, 0.2, 0.2]}}, "from_the_gas": {"about": "Of an ideal gas that is trapped at every collision, and then either leaves or takes this step, on 15 sites a nm². It assumes a free way to where the path begins, which may be a ready hole in the layer, so the real chance may be orders of magnitude lower.", "collisions_per_site_and_s_at_10_Pa": [4400.0, 4000.0, 3700.0], "log10_chance_per_collision_if_the_way_in_is_free": {"rev-vdW-DF2": [-9.5, -9.0, -8.6], "r²SCAN+rVV10": [-8.2, -7.9, -7.6], "optB88-vdW": [-5.8, -5.9, -5.9], "RPBE": [-31.2, -26.9, -23.8], "range": [25.4, 21.0, 17.9], "range_without_RPBE": [3.7, 3.1, 2.7]}}}, "in_rev-vdW-DF2": {"apart": {"Ni(iPr-amd)2*": "it lies clear of the slab"}, "along_the_path": {"before": {"eV_against_the_top_on_the_structures_mesh": -1.25, "parting_C29–H32_Å": 1.1, "bonded": "it lies clear of the slab"}, "top": {"eV_against_the_top_on_the_structures_mesh": 0.0, "parting_C29–H32_Å": 1.88, "bonded": "H to 1 Si"}, "after": {"eV_against_the_top_on_the_structures_mesh": -0.07, "parting_C29–H32_Å": 2.56, "bonded": "H to 1 Si"}}, "at_the_top": {"bonds_to_the_slab_Å": {"H32–Si(s)": [1.58]}, "own_bonds_Å": {"C2–C6": 1.5, "Ni1–N7": 1.89, "C6–N7": 1.34, "N7–C8": 1.46, "C8–C10": 1.53, "C8–C14": 1.54, "Ni1–N18": 1.93, "C6–N18": 1.33, "N18–C19": 1.46, "C19–C21": 1.53, "C19–C25": 1.53, "C29–C33": 1.41, "Ni1–N34": 1.91, "C33–N34": 1.37, "N34–C35": 1.46, "C35–C37": 1.53, "C35–C41": 1.53, "Ni1–N45": 1.85, "C33–N45": 1.36, "N45–C46": 1.46, "C46–C48": 1.53, "C46–C52": 1.53}, "bader_charge_e": -0.31, "bader_charges_e": {"Ni1": 0.93, "C2": 0.01, "C6": 1.02, "N7": -1.1, "C8": 0.39, "C10": 0.02, "C14": 0.02, "N18": -1.12, "C19": 0.38, "C21": 0.03, "C25": 0.02, "C29": -0.09, "C33": 0.87, "N34": -1.04, "C35": 0.38, "C37": 0.02, "C41": 0.02, "N45": -1.05, "C46": 0.36, "C48": 0.02, "C52": 0.01}, "work_function_eV": {"the_layer_alone": 4.93, "with_it": 4.03}, "moment_of_the_cell_μB": 0.96, "wavenumbers_cm-1": "430i 28 38 43 46 52 58 63 66 67 73 77 99 104 108 120 127 133 142 150 169 186 202 209 211 222 227 230 237 240 255 261 271 279 294 302 310 339 375 379 385 393 412 425 429 454 455 481 515 527 532 536 558 601 658 669 751 790 813 820 842 851 862 879 894 895 897 899 903 911 918 918 920 925 990 995 1003 1053 1066 1096 1097 1102 1113 1114 1120 1140 1143 1153 1158 1170 1184 1232 1283 1296 1303 1305 1313 1321 1325 1330 1335 1338 1340 1343 1344 1347 1356 1359 1365 1367 1373 1406 1414 1418 1425 1427 1428 1430 1430 1434 1438 1439 1439 1442 1446 1450 1451 1454 1455 1460 1486 1496 2836 2907 2908 2932 2934 2941 2945 2946 2947 2949 2950 2951 2968 2998 3001 3005 3006 3006 3007 3010 3010 3011 3012 3015 3020 3023 3025 3037 3046 3051 3063 3067 3156", "to_the_nearest_spectators_Å": ["H40–I(l) 3.08", "H55–I(l) 3.14", "H16–I(l) 3.30"], "structure_Å": "Ni1 0.00 0.00 5.35; C2 -3.20 1.01 7.27; H3 -3.95 1.38 6.56; H4 -3.00 1.80 8.00; H5 -3.63 0.15 7.79; C6 -1.95 0.62 6.53; N7 -1.69 -0.58 5.98; C8 -2.21 -1.88 6.38; H9 -1.65 -2.60 5.77; C10 -1.89 -2.21 7.85; H11 -2.18 -3.25 8.08; H12 -0.81 -2.11 8.03; H13 -2.42 -1.55 8.54; C14 -3.70 -2.07 6.05; H15 -3.96 -3.13 6.14; H16 -3.91 -1.75 5.02; H17 -4.35 -1.50 6.72; N18 -0.93 1.42 6.27; C19 -0.99 2.87 6.43; H20 -2.04 3.14 6.63; C21 -0.15 3.33 7.63; H22 -0.52 2.86 8.56; H23 -0.19 4.42 7.74; H24 0.90 3.03 7.51; C25 -0.59 3.58 5.13; H26 0.43 3.32 4.83; H27 -1.27 3.29 4.31; H28 -0.65 4.67 5.25; C29 2.94 -1.32 3.38; H30 2.92 -2.37 3.08; H31 3.91 -0.82 3.36; H32 2.63 -0.90 1.57; C33 1.88 -0.80 4.13; N34 1.79 0.38 4.81; C35 2.96 0.96 5.47; H36 3.85 0.57 4.95; C37 2.99 2.48 5.36; H38 2.20 2.94 5.97; H39 3.96 2.87 5.73; H40 2.87 2.81 4.32; C41 3.03 0.50 6.93; H42 3.09 -0.60 6.99; H43 3.91 0.92 7.43; H44 2.13 0.82 7.48; N45 0.65 -1.37 4.28; C46 0.08 -2.28 3.30; H47 0.70 -2.20 2.39; C48 0.13 -3.75 3.76; H49 -0.23 -4.41 2.95; H50 -0.49 -3.92 4.65; H51 1.16 -4.04 4.00; C52 -1.34 -1.84 2.93; H53 -1.35 -0.79 2.61; H54 -2.03 -1.95 3.78; H55 -1.72 -2.47 2.11; Si(s) 2.77 -1.08 0.01; I(l) 4.89 1.92 2.17; I(l) -3.67 -4.92 2.26; I(l) -5.19 -1.24 2.02"}}, "notes": ["Ni(iPr-amd)2* is bound differently on the clean face (Ni to 2 Ni and 3 Si; N to 1 Si (×2)), so the two faces' values are of unlike states.", "The two faces' tops are bound in unlike ways, so their difference includes a change of path.", "In RPBE the reactant lies above the free molecule at this structure, so barriers and rates from that state mean little there."], "run_times": ["a search for a fragment's layers with the learned potential PET-MAD (136 atoms): 3,030 s on 16 vCPUs (AMD EPYC).", "anneals by molecular dynamics, and relaxations with a learned potential, and not DFT (126 atoms): 107 s on one shared H100.", "relaxations with a learned potential, and not DFT (126 atoms): 1 s on one shared H100.", "rev-vdW-DF2 relaxation of a slab in our DFT code, 4 runs (126 atoms): 106 to 313 s each on 16 vCPUs (AMD EPYC, Intel Xeon).", "rev-vdW-DF2 single point on a slab in our DFT code, with a search for lower electronic states, 3 runs (126 atoms): 74 to 2,286 s each on 16 vCPUs (AMD EPYC, Intel Xeon).", "a search for a fragment's poses with the learned potential PET-MAD (175 atoms): 8,866 s on 16 vCPUs (Intel Xeon).", "a search for a step's saddles with the learned potential PET-MAD, 3 runs (175 to 181 atoms): 1,733 to 4,922 s each on 16 vCPUs (AMD EPYC, Intel Xeon).", "a search for a fragment's poses among spectators with the learned potential PET-MAD (181 atoms): 2,799 s on 16 vCPUs (AMD EPYC).", "rev-vdW-DF2 search for a saddle and its ends in our DFT code, with the learned potential PET-MAD choosing the steps, 2 runs (181 atoms): 2,335 to 2,933 s each on 16 vCPUs (AMD EPYC, Intel Xeon).", "r²SCAN+rVV10 single point on a slab in our DFT code, with a search for lower electronic states (126 atoms): 509 s on 16 vCPUs (Intel Xeon).", "optB88-vdW single point on a slab in our DFT code, with a search for lower electronic states (126 atoms): 275 s on 16 vCPUs (Intel Xeon).", "RPBE single point on a slab in our DFT code, with a search for lower electronic states (126 atoms): 74 s on 16 vCPUs (AMD EPYC).", "rev-vdW-DF2 single point on a slab in our DFT code, with a search for lower electronic states (181 atoms): 855 s on 32 vCPUs (Intel Xeon).", "r²SCAN+rVV10 single point on a slab in our DFT code, with a search for lower electronic states (181 atoms): 509 s on 32 vCPUs (AMD EPYC).", "optB88-vdW single point on a slab in our DFT code, with a search for lower electronic states (181 atoms): 365 s on 32 vCPUs (AMD EPYC).", "RPBE single point on a slab in our DFT code, with a search for lower electronic states (181 atoms): 267 s on 32 vCPUs (AMD EPYC).", "rev-vdW-DF2 force constants of an adsorbate by finite differences in our DFT code, 10 runs (181 atoms): 1,660 to 7,210 s each on 16 vCPUs (AMD EPYC, Intel Xeon)."]}